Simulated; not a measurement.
{"formula": "CaAl2TiO6", "space_group": "C2/c", "property": "Seebeck coefficient against doping and temperature", "of": {"carriers": "electrons"}, "method": {"name": "Boltzmann equation at a constant relaxation time, on r²SCAN's bands with spin–orbit coupling", "program": "The DFT code and BoltzTraP2 26.3.1", "known_error": "In our only tests with gaps over 1 eV in r²SCAN, on three oxides and TiCoSb, whose gaps reach 2.2 eV, it fell short of all 14 measured coefficients, typically by a third."}, "notes": ["BoltzTraP2 interpolated the bands from 68 k-points that symmetry leaves distinct, and misses further points near the edges by about 2 meV.", "Each mass is that of one parabolic band with as many electrons and the same conductivity or Seebeck coefficient.", "The values without an axis are for grains of all orientations side by side. In so low a symmetry the axes are the conductivity's principal ones, which are found anew at each doping and temperature.", "While one sign of carrier conducts, the coefficient depends on how the relaxation time changes with energy, and not on its length. The second set of values has scattering in proportion to the density of states, which in doped crystals missed measurements by more, nearly always falling short, and sometimes had the wrong sign.", "Doping only moves the Fermi level in the static crystal's bands, which is crude at 10²¹ per cm³. Phonon drag and polarons are left out, and whether the crystal can be so doped or so heated isn't calculated.", "The remaining notes are on the crystal's structure and ground state.", "In a wide-gap oxide of Ti, V, Nb, Ta, Mo or W, the gap in r²SCAN is typically 0 to 15% below the measured edge of absorption, by our tests."], "caution": "Some of these results are doubtful; see the notes after them.", "values": {"net_doping_per_cm3": [1e+18, 1e+19, 1e+20, 1e+21], "seebeck_coefficient_microvolt_per_K": {"300 K": [-787, -588, -391, -197], "600 K": [-826, -627, -429, -228], "900 K": [-842, -644, -445, -244]}, "seebeck_coefficient_with_scattering_by_density_of_states_microvolt_per_K": {"300 K": [-706, -507, -311, -128], "600 K": [-790, -591, -393, -196], "900 K": [-825, -627, -429, -231]}, "seebeck_coefficient_by_axis_microvolt_per_K": {"best conducting": {"300 K": [-799, -601, -402, -203], "600 K": [-825, -626, -427, -225], "900 K": [-837, -638, -439, -238]}, "second": {"300 K": [-760, -562, -365, -181], "600 K": [-829, -632, -433, -236], "900 K": [-870, -673, -475, -277]}, "third": {"300 K": [-735, -537, -340, -159], "600 K": [-828, -630, -432, -237], "900 K": [-846, -648, -450, -250]}}, "conductivity_over_relaxation_time_1e18_per_ohm_m_s": {"300 K": [0.0011, 0.011, 0.11, 0.99], "600 K": [0.00064, 0.0064, 0.064, 0.59], "900 K": [0.00046, 0.0046, 0.045, 0.43]}, "conductivity_over_relaxation_time_by_axis_1e18_per_ohm_m_s": {"best conducting": {"300 K": [0.0026, 0.026, 0.26, 2.4], "600 K": [0.0015, 0.015, 0.15, 1.4], "900 K": [0.0011, 0.011, 0.11, 0.99]}, "second": {"300 K": [0.00044, 0.0044, 0.043, 0.34], "600 K": [0.00023, 0.0023, 0.023, 0.21], "900 K": [0.00017, 0.0018, 0.017, 0.17]}, "third": {"300 K": [0.00038, 0.0038, 0.037, 0.27], "600 K": [0.00018, 0.0018, 0.018, 0.17], "900 K": [0.00013, 0.0013, 0.013, 0.13]}}, "fermi_level_above_the_conduction_band_bottom_eV": {"300 K": [-0.18, -0.12, -0.06, 0.0], "600 K": [-0.42, -0.3, -0.18, -0.06], "900 K": [-0.67, -0.49, -0.31, -0.13]}, "conductivity_mass_in_electron_masses": {"300 K": [25, 25, 25, 29], "600 K": [44, 44, 44, 47], "900 K": [62, 62, 62, 66]}, "seebeck_mass_in_electron_masses": {"300 K": [9.7, 9.7, 9.7, 9.3], "600 K": [6.5, 6.5, 6.5, 6.1], "900 K": [4.9, 5.0, 4.9, 4.6]}, "highest_power_factor_over_relaxation_time_1e10_W_per_m_K2_s": {"300 K": 3.8, "600 K": 3.1, "900 K": 2.5}, "doping_at_that_power_factor_per_cm3": {"300 K": 1e+21, "600 K": 1e+21, "900 K": 1e+21}, "seebeck_coefficient_at_that_power_factor_microvolt_per_K": {"300 K": -197, "600 K": -228, "900 K": -244}, "gap_of_these_bands_eV": 4.28}, "structure": {"cell": {"a": 8.692, "b": 10.685, "c": 5.974, "beta": 115.89}, "sites": [["Ca", "4e", 0, 0.1068, 0.25], ["Al", "8f", 0.1294, 0.4266, 0.1718], ["Ti", "4e", 0, 0.8047, 0.25], ["O", "8f", 0.099, 0.267, 0.0576], ["O", "8f", 0.1193, 0.45, 0.4632], ["O", "8f", 0.1326, 0.0817, 0.6887]], "relaxed_in": "r²SCAN", "starting_structure": "a calculated one from the Alexandria database"}, "ground_state": {"method": "r²SCAN", "program": "dft", "energy_above_hull_meV_per_atom": 93, "magnetic_order": "none"}, "notes_on_the_results": {"notes": ["The electrons are so heavy that they may hop rather than move in bands, which the calculation assumes.", "The bands have a gap of 4.28 eV, against a gap of 4.29 eV without spin–orbit coupling.", "Within 0.3 eV of their bottom, the conduction bands have minima at the zone-boundary point k = (0, 1, 0) (one valley). Here k is in the reciprocal axes of the conventional cell. Valleys with a barrier of under 15 meV between them count as one.", "The highest power factor is sought among the dopings of 10¹⁷ to 10²¹ per cm³ that give the coefficient the carriers' own sign, and leave the Fermi level within 0.5 eV of the gap. At 300, 600 and 900 K it is still rising at one of those limits."]}, "run_times": {"this_property": ["r²SCAN+SOC single point with band energies, 2 runs (20 atoms, 36 k-points, bands at 54 k-points): 30 to 50 s each on 16 vCPUs (Intel Xeon).", "BoltzTraP2, band interpolation and Boltzmann transport (20 atoms, 17 bands, 68 irreducible k-points): 4 s on 4 vCPUs (Intel Xeon).", "BoltzTraP2, band interpolation and search for valleys (20 atoms, 17 bands, 68 irreducible k-points): 2 s on 4 vCPUs (Intel Xeon).", "Together these used 22 vCPU-minutes."]}}